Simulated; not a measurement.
{"formula": "Cu2HgSiS4", "space_group": "Pmn2_1", "property": "lattice thermal conductivity", "of": {"temperature_K": 300}, "method": {"name": "the phonons' Boltzmann equation with three-phonon, four-phonon and isotope scattering, and wave-like tunnelling between branches, on forces from r²SCAN", "program": "The DFT code, phono3py 4.13 and FourPhonon 1.3, with our own scripts for the force constants", "known_error": "In our test of r²SCAN near 300 K on 7 crystals with such strongly damped phonons, it was typically a factor of 1.4 from the measured value, and mostly too low."}, "notes": ["The crystal is taken as perfectly ordered, and any mixing of its elements on one kind of site, as in a solid solution, would usually lower the conductivity, and greatly if their masses differ widely.", "The conductivity is a mean over directions, for the perfect lattice as it is at 0 K, whether or not that survives to this temperature.", "The force constants were fitted to the forces in 86 randomly displaced supercells, with Born charges found by perturbation theory with r²SCAN.", "The strongest bonds set the cubic forces' share, which says little of a loosely held atom.", "The carriers' medians are weighted by the heat that each mode carries, and that of the free path needn't be the product of the other two. These medians follow whichever modes still carry the heat, so more scattering can raise them.", "Branches are counted from the lowest at each wavevector.", "The phonons' mesh has 441 wavevectors, and a listed mode's share of the heat is that of all its equivalent wavevectors together. The modes nearest Γ also stand for the longer waves that the mesh misses, so their shares, and those of the lowest frequencies, depend on the mesh. The four-phonon rates are sampled at random, so the lifetime and share of a mode that is scattered mostly that way can be far off.", "Tunnelling between branches is in the conductivity, and is left out of the shares of the heat and of the medians. Tunnelling isn't calculated again for any figure in grains, with one isotope or without four-phonon scattering.", "The grains' walls are taken to scatter every phonon.", "Wavevectors q are in the reciprocal axes of the conventional cell.", "The values leave out spin–orbit coupling.", "The remaining notes are on the crystal's structure and ground state.", "r²SCAN puts Cu's and Ag's filled d levels too high, so such a compound's gap is typically 0.6 to 1.1 eV too narrow, and can close."], "caution": "Some of these results are doubtful; see the notes after them.", "structure": {"cell": {"a": 7.609, "b": 6.447, "c": 6.266}, "sites": [["Cu", "4b", 0.2489, 0.1734, 0], ["Hg", "2a", 0, 0.3478, 0.4948], ["Si", "2a", 0, 0.6813, 0.0055], ["S", "2a", 0, 0.3576, 0.0893], ["S", "2a", 0, 0.7116, 0.6647], ["S", "4b", 0.2228, 0.8407, 0.1362]], "relaxed_in": "r²SCAN", "starting_structure": "a calculated one from the Materials Project"}, "values": {"conductivity_W_per_m_K": 1.6, "conductivity_by_axis_W_per_m_K": {"a": 1.8, "b": 1.2, "c": 1.6}, "isotopically_pure_conductivity_W_per_m_K": 1.6, "conductivity_in_100_nm_grains_W_per_m_K": 0.85, "lattice_thermal_diffusivity_mm2_per_s": 0.81, "isochoric_heat_capacity_MJ_per_m3_K": 1.92, "heat_carriers": {"median_free_path_nm": 110, "median_speed_km_per_s": 2.0, "median_lifetime_ps": 46, "percent_of_heat_capacity_that_carries_half_the_heat": 0.16}, "frequency_below_which_heat_is_carried_cm-1": {"50%": 25, "90%": 68}, "percent_of_heat_by_frequency_cm-1": {"0 to 20": 32, "20 to 30": 32, "30 to 40": 19, "40 to 50": 2, "50 to 60": 2, "60 to 70": 3, "70 to 80": 2, "80 to 90": 2, "90 to 100": 1, "over 100": 5}, "percent_of_heat_by_branch": {"1": 32, "2": 34, "3": 15, "4": 3, "5": 1, "6": 0, "7 to 48": 15}, "modes_that_carry_the_most_heat": [{"branch": 1, "at": "q = (0, 0, 1/9)", "equivalent_wavevectors": 2, "frequency_cm-1": 13, "speed_km_per_s": 2.1, "lifetime_ps": 250, "percent_of_heat": 7.3}, {"branch": 2, "at": "q = (0, 1/7, 0)", "equivalent_wavevectors": 2, "frequency_cm-1": 16, "speed_km_per_s": 2.1, "lifetime_ps": 160, "percent_of_heat": 6.4}, {"branch": 3, "at": "q = (1/7, 0, 0)", "equivalent_wavevectors": 2, "frequency_cm-1": 28, "speed_km_per_s": 3.9, "lifetime_ps": 47, "percent_of_heat": 5.5}, {"branch": 2, "at": "q = (1/7, 0, 0)", "equivalent_wavevectors": 2, "frequency_cm-1": 15, "speed_km_per_s": 2.2, "lifetime_ps": 140, "percent_of_heat": 5.4}, {"branch": 3, "at": "q = (0, 0, 1/9)", "equivalent_wavevectors": 2, "frequency_cm-1": 32, "speed_km_per_s": 4.7, "lifetime_ps": 32, "percent_of_heat": 4.9}, {"branch": 2, "at": "q = (0, 1/7, 1/9)", "equivalent_wavevectors": 4, "frequency_cm-1": 25, "speed_km_per_s": 2.3, "lifetime_ps": 50, "percent_of_heat": 4.0}, {"branch": 2, "at": "q = (1/7, 0, 1/9)", "equivalent_wavevectors": 4, "frequency_cm-1": 23, "speed_km_per_s": 2.3, "lifetime_ps": 55, "percent_of_heat": 3.9}, {"branch": 1, "at": "q = (1/7, 0, 0)", "equivalent_wavevectors": 2, "frequency_cm-1": 14, "speed_km_per_s": 2.1, "lifetime_ps": 110, "percent_of_heat": 3.7}], "heat_capacity_weighted_anharmonic_linewidth_percent_of_frequency": 4.1, "cubic_forces_at_classical_thermal_displacements_percent_of_harmonic": 21, "four_phonon_percent_of_heat_carrying_phonons_scattering": 23, "tunnelling_percent_of_conductivity": 9}, "ground_state": {"method": "r²SCAN", "program": "dft", "energy_above_hull_meV_per_atom": 0, "magnetic_order": "none"}, "notes_on_the_results": {"notes": ["The conductivity would be 33% higher without four-phonon scattering, and unchanged in the relaxation-time approximation.", "Our own correction for the longest sound waves, which phono3py's mesh samples poorly, gives 22% of the conductivity.", "At 300 K its phonons are strongly damped. Heat then also shifts their frequencies, which is left out, and can change the value by a third or more.", "A separate calculation of its harmonic spectrum, by frozen waves, found no imaginary mode at its own wavevectors."]}, "run_times": {"this_property": ["Drawing of randomly displaced supercells: 2 s on 4 vCPUs (AMD EPYC).", "r²SCAN single point, 90 runs: from 9 s (64 atoms, 4 k-points) to 37 s (80 atoms, 12 k-points) on 16 vCPUs (AMD EPYC), summing to 26 min.", "r²SCAN DFPT permittivity and Born charges with their ground state (16 atoms, 120 k-points, 504-point k-mesh for the density and further k-points of its own for the field's response): 2.1 min on 16 vCPUs (AMD EPYC).", "phono3py and FourPhonon, phonon Boltzmann transport with three-phonon scattering and randomly sampled four-phonon processes, after a fit of force constants to given forces (16 atoms, 441 three-phonon q-points): 2.4 min on 16 vCPUs (AMD EPYC).", "Together these used 8.1 vCPU-hours."]}}